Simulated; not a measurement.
{"formula": "NiMnTi2O6", "space_group": "R3", "property": "magnetic ground state among collinear orders", "method": {"name": "r²SCAN+U (U = 2.4 eV on Ni, 1.7 eV on Mn and 1.4 eV on Ti)", "program": "dft", "known_error": "On oxides and halides with a U in our tests, it told rightly whether a magnet has a net moment or is an antiferromagnet in 158 of 184, missed measured ordered moments by 0.3 μB on average, and gave an order to 10 of 11 that really have none. Its competing phases and elements may have used any of our builds. Put on one zero, their energies agreed within 0.13 meV per atom in nine of ten, but about one magnetic run in fifty ended in another state."}, "notes": ["The moments are spins alone, and a site's is that within a sphere whose radius is about 0.4 of its atom's shortest bond.", "A label such as Ti1 counts that element's sites, in the structure's order.", "In our tests on oxides, the gap in r²SCAN with a U missed measured ones by 0.5 eV on average, and was about as often too wide as too narrow."], "caution": "Some of these results are doubtful; see the notes after them.", "structure": {"cell": {"a": 5.096, "c": 14.015}, "sites": [["Ni", "3a", 0, 0, 0], ["Mn", "3a", 0, 0, 0.2896], ["Ti", "3a", 0, 0, 0.5016], ["Ti", "3a", 0, 0, 0.7933], ["O", "9b", 0.0132, 0.3169, 0.4046], ["O", "9b", 0.0505, 0.6993, 0.562]], "relaxed_in": "r²SCAN+U (U = 2.4 eV on Ni, 1.7 eV on Mn and 1.4 eV on Ti)", "starting_structure": "a calculated one from the Alexandria database"}, "values": {"magnetic_order": "antiferromagnetic", "kind_of_order_is_decided_in_this_method": true, "net_moment_μB_per_formula_unit": 0.0, "site_moments_μB": {"Ni": [1.7, -1.7], "Mn": [4.14, -4.14], "Ti1": [0.06, -0.06], "Ti2": [0.04, -0.04], "O1": [0.04, -0.04], "O2": [0.04, -0.04]}, "list_of_orders": [{"order": "the ground state's order (spins opposed in none of the Mn–Ni pairs at 3.01 Å and all at 4.06 Å)", "energy_meV_per_magnetic_atom": -3.7}, {"order": "spins opposed in 1/3 of the Mn–Ni pairs at 3.01 Å and none at 4.06 Å", "energy_meV_per_magnetic_atom": -0.6}, {"order": "parallel spins", "energy_meV_per_magnetic_atom": 0}, {"order": "spins opposed in 1/3 of the Mn–Ni pairs at 3.01 Å and all at 4.06 Å", "energy_meV_per_magnetic_atom": 0.2}, {"order": "Mn opposed to Ni (spins opposed in all of the Mn–Ni pairs at 3.01 Å and all at 4.06 Å)", "energy_meV_per_magnetic_atom": 2.7}]}, "ground_state": {"method": "r²SCAN+U", "program": "dft", "energy_above_hull_meV_per_atom": 4}, "notes_on_the_results": {"notes": ["By their coarse meshes of k-points, the list's energies can be several meV off.", "Spins are parallel out to 3.01 Å, and opposed in all of the Mn–Ni pairs at 4.06 Å and in none of the Mn–Mn pairs at 5.10 Å.", "This is the lowest state found from eight collinear starts. The list's distances and energies, per Ni or Mn atom, are from rougher runs with fewer k-points, on the structure relaxed from parallel spins. With the full k-points, and relaxed only where that promised a gain, this state lies 3.7 meV per Ni or Mn atom below parallel spins. Relaxing this order promised next to no gain, so its structure is the one to which the parallel start relaxed. The list leaves out further states, from +0.5 up."]}}